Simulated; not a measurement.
{"formula": "MoNiRh2", "space_group": "Pmmn", "property": "relaxed structure and formation energy", "method": {"name": "r²SCAN", "program": "dft", "known_error": "On alloys and other crystals with few anions or none in our tests, it missed measured formation enthalpies by 0.05 eV per atom and volumes by 1.5% on average. Its competing phases and elements may have used any of our builds. Put on one zero, their energies agreed within 0.13 meV per atom in nine of ten, but about one magnetic run in fifty ended in another state."}, "notes": ["A learned potential took the relaxation's first steps, and DFT finished it. No distortion of lower symmetry was looked for, except any that an order of spins or orbitals brings, so the crystal may be unstable against one.", "The hull is built from a list of measured and predicted phases of these elements, in the same method. Most of those were relaxed by a learned potential and then loosely by DFT, which in a few left the potential's cell as it was.", "In our tests the cohesive energies of 22 transition metals missed by 0.4 eV per atom on average, and a compound carries its elements' errors in proportion.", "The states at the Fermi level are averaged over about 0.1 eV.", "The formation energy is relative to bcc Mo, ferromagnetic fcc Ni and fcc Rh.", "Our list of phases has no other structure of this formula, so none was compared."], "structure": {"origin_choice": 2, "cell": {"a": 4.242, "b": 5.397, "c": 4.642}, "sites": [["Mo", "2a", 0.25, 0.25, 0.1603], ["Ni", "2b", 0.25, 0.75, 0.1663], ["Rh", "4e", 0.25, 0.0029, 0.6784]], "relaxed_in": "r²SCAN", "before_relaxation": {"source": "a calculated one from the Alexandria database", "space_group": "Pmmn", "origin_choice": 2, "cell": {"a": 4.285, "b": 5.458, "c": 4.695}, "sites": [["Mo", "2a", 0.25, 0.25, 0.161], ["Ni", "2b", 0.25, 0.75, 0.1657], ["Rh", "4e", 0.25, 0.003, 0.6784]]}}, "values": {"formation_energy_eV_per_atom": -0.209, "energy_above_hull_meV_per_atom": 0, "cohesive_energy_eV_per_atom": 5.5, "band_gap_eV": 0.0, "states_at_fermi_level_per_eV_per_atom": 0.71, "unenhanced_sommerfeld_coefficient_mJ_per_K2_per_mol_of_atoms": 1.68, "density_g_per_cm3": 11.27, "volume_Å3_per_atom": 13.28, "magnetic_order": "none", "dimensions_of_bonding": 3, "is_polar": false, "nearest_neighbours_Å": {"Mo–Rh": 2.6, "Ni–Rh": 2.61}, "neighbours": {"Mo": "8 Rh (2 at 2.60, 4 at 2.63 and 2 at 2.75 Å) and 4 Ni (2 at 2.61 and 2 at 2.70 Å) [anticuboctahedron]", "Ni": "8 Rh (4 at 2.61, 2 at 2.64 and 2 at 2.74 Å) and 4 Mo (2 at 2.61 and 2 at 2.70 Å) [anticuboctahedron]", "Rh": "4 Mo (1 at 2.60, 2 at 2.63 and 1 at 2.75 Å), 4 Ni (2 at 2.61, 1 at 2.64 and 1 at 2.74 Å) and 4 Rh (1 at 2.67, 2 at 2.69 and 1 at 2.73 Å) [anticuboctahedron]"}, "shortest_distances_of_other_pairs_Å": {"Mo–Mo": 3.74, "Ni–Ni": 3.76}, "lowest_mixture_of_other_formulas": [{"formula": "MoRh3", "space_group": "P6_3/mmc", "share_of_atoms": 0.5, "formation_energy_eV_per_atom": -0.262, "structure_is_from": "the Materials Project"}, {"formula": "MoNi2Rh", "space_group": "Pnma", "share_of_atoms": 0.5, "formation_energy_eV_per_atom": -0.133, "structure_is_by_analogy": true}], "energy_above_that_mixture_meV_per_atom": -11}, "notes_on_the_results": {"notes": ["The relaxed crystal is itself among the listed phases, one from Alexandria.", "No lower state came from starting with parallel or opposed spins."]}, "run_times": {"relaxation_and_ground_state": ["The learned potential PET-OMat, first guess at the structure, which DFT may not use (8 atoms): 7 s on 4 vCPUs (Intel Xeon).", "r²SCAN single point, 9 runs (8 atoms): from 7 s (300 k-points, light settings) to 22 s (300 k-points, spin-polarised, light settings) on 4 vCPUs (AMD EPYC), summing to 2.0 min.", "r²SCAN single point, 4 runs (16 atoms, spin-polarised, light settings): from 15 s to 28 s (both of those: 150 k-points) on 16 vCPUs (AMD EPYC), summing to 84 s.", "r²SCAN relaxation (8 atoms, 360 k-points, 6 steps): 8 s on 16 vCPUs (AMD EPYC).", "r²SCAN single point with band energies (8 atoms, 420 k-points, bands at 355 k-points): 7 s on 16 vCPUs (AMD EPYC).", "Together these used 35 vCPU-minutes."]}}